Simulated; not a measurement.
{"formula": "Cs3Ta(O2)4", "space_group": "I-42m", "property": "infrared spectrum", "method": {"name": "r²SCAN, from the harmonic vibrations at Γ and the Born charges", "program": "dft", "known_error": "In our tests of r²SCAN on 200 measured infrared and Raman lines of 41 crystals, half of the frequencies were within 1.6% and nine in ten within 7%, soft ones worst, but no intensity was compared with a measurement."}, "notes": ["By symmetry, the optical modes are 4A1 + 3B1, seen in Raman spectra alone; 6B2 + 9E, seen in both Raman and infrared spectra; and 2A2, seen in neither.", "Only a few kinds of bond are examined in naming a mode's motion, so it may also stretch others.", "The lines are at their harmonic, transverse frequencies. Stability away from Γ wasn't calculated. Intensities are areas, averaged over directions and for a mole of the formula as it's written. A relative one has the largest as 100, and is null where symmetry forbids the line. Brackets give the direction of the field that is absorbed. Only the main shares of the kinetic energy are given.", "The values leave out spin–orbit coupling.", "The remaining notes are on the crystal's structure and ground state.", "In a wide-gap oxide of Ti, V, Nb, Ta, Mo or W, the gap in r²SCAN is typically 0 to 15% below the measured edge of absorption, by our tests."], "structure": {"cell": {"a": 7.435, "c": 8.292}, "sites": [["Cs", "2a", 0, 0, 0], ["Cs", "4d", 0, 0.5, 0.25], ["Ta", "2b", 0, 0, 0.5], ["O", "8i", 0.1294, 0.1294, 0.3227], ["O", "8i", 0.1953, 0.1953, 0.4821]], "relaxed_in": "r²SCAN", "starting_structure": "a calculated one from the Materials Project"}, "values": {"infrared_active_lines": 15, "strongest_line_cm-1": 405, "its_intensity_km_per_mol": 630, "total_intensity_km_per_mol": 2413, "highest_polar_longitudinal_frequency_cm-1": 882, "lines": [{"frequency_cm-1": 40, "symmetry": "B2 (∥ c)", "relative_intensity": 5, "raman_active": true, "kinetic_energy": "Cs 75%"}, {"frequency_cm-1": 52, "symmetry": "E (⊥ c)", "relative_intensity": 0, "raman_active": true, "kinetic_energy": "Cs 80%, O 20%"}, {"frequency_cm-1": 57, "symmetry": "B1", "relative_intensity": null, "raman_active": true, "kinetic_energy": "Cs 100%"}, {"frequency_cm-1": 63, "symmetry": "E (⊥ c)", "relative_intensity": 7, "raman_active": true, "kinetic_energy": "Cs 83%"}, {"frequency_cm-1": 85, "symmetry": "B2 (∥ c)", "relative_intensity": 10, "raman_active": true, "kinetic_energy": "Cs 68%, Ta 19%"}, {"frequency_cm-1": 91, "symmetry": "E (⊥ c)", "relative_intensity": 24, "raman_active": true, "kinetic_energy": "Cs 60%, Ta 21%, O 19%"}, {"frequency_cm-1": 103, "symmetry": "A2", "relative_intensity": null, "raman_active": false, "kinetic_energy": "O 100%", "motion": "shifts O₂ groups"}, {"frequency_cm-1": 124, "symmetry": "E (⊥ c)", "relative_intensity": 3, "raman_active": true, "kinetic_energy": "O 79%, Cs 19%", "motion": "shifts O₂ groups"}, {"frequency_cm-1": 202, "symmetry": "E (⊥ c)", "relative_intensity": 18, "raman_active": true, "kinetic_energy": "O 85%"}, {"frequency_cm-1": 205, "symmetry": "A1", "relative_intensity": null, "raman_active": true, "kinetic_energy": "O 100%", "motion": "shifts O₂ groups"}, {"frequency_cm-1": 244, "symmetry": "B2 (∥ c)", "relative_intensity": 15, "raman_active": true, "kinetic_energy": "O 76%, Ta 23%"}, {"frequency_cm-1": 246, "symmetry": "A2", "relative_intensity": null, "raman_active": false, "kinetic_energy": "O 100%", "motion": "turns O₂ groups"}, {"frequency_cm-1": 265, "symmetry": "B1", "relative_intensity": null, "raman_active": true, "kinetic_energy": "O 100%", "motion": "shifts O₂ groups"}, {"frequency_cm-1": 280, "symmetry": "E (⊥ c)", "relative_intensity": 22, "raman_active": true, "kinetic_energy": "O 94%"}, {"frequency_cm-1": 299, "symmetry": "B1", "relative_intensity": null, "raman_active": true, "kinetic_energy": "O 100%", "motion": "turns O₂ groups"}, {"frequency_cm-1": 405, "symmetry": "E (⊥ c)", "relative_intensity": 100, "raman_active": true, "kinetic_energy": "O 90%", "motion": "turns O₂ groups"}, {"frequency_cm-1": 454, "symmetry": "B2 (∥ c)", "relative_intensity": 4, "raman_active": true, "kinetic_energy": "O 99%", "motion": "shifts O₂ groups"}, {"frequency_cm-1": 516, "symmetry": "E (⊥ c)", "relative_intensity": 80, "raman_active": true, "kinetic_energy": "O 88%", "motion": "stretches Ta–O"}, {"frequency_cm-1": 518, "symmetry": "A1", "relative_intensity": null, "raman_active": true, "kinetic_energy": "O 100%", "motion": "stretches Ta–O"}, {"frequency_cm-1": 543, "symmetry": "B2 (∥ c)", "relative_intensity": 57, "raman_active": true, "kinetic_energy": "O 83%, Ta 17%", "motion": "stretches Ta–O"}, {"frequency_cm-1": 568, "symmetry": "A1", "relative_intensity": null, "raman_active": true, "kinetic_energy": "O 100%", "motion": "shifts O₂ groups"}, {"frequency_cm-1": 874, "symmetry": "E (⊥ c)", "relative_intensity": 29, "raman_active": true, "kinetic_energy": "O 100%", "motion": "stretches O–O"}, {"frequency_cm-1": 879, "symmetry": "B2 (∥ c)", "relative_intensity": 8, "raman_active": true, "kinetic_energy": "O 100%", "motion": "stretches O–O"}, {"frequency_cm-1": 898, "symmetry": "A1", "relative_intensity": null, "raman_active": true, "kinetic_energy": "O 100%", "motion": "stretches O–O"}]}, "measured": ["The measured highest Raman-active phonon that isn't an LO mode is 830 cm⁻¹, at room temperature, by Raman scattering, on a powder (Haxhillazi, thesis, 2003).", "A measured frequency includes anharmonicity, which a harmonic one leaves out, and a mode that the measurement doesn't see can lie higher."], "ground_state": {"method": "r²SCAN", "program": "dft", "energy_above_hull_meV_per_atom": 102, "magnetic_order": "none"}, "notes_on_the_results": {"notes": ["The Born charges, as means over directions and each element's atoms, are 1.43 for Cs, 4.08 for Ta and −1.05 for O. A line's dipole needn't follow from the mean Born charges, since their principal values run from 1.15 to 1.69 for Cs and from −1.86 to −0.55 for O."]}, "run_times": {"this_property": ["r²SCAN DFPT Γ-point phonons, permittivity and Born charges with their ground state (12 atoms, 45 k-points, further k-points of its own for the field's response): 51 s on 16 vCPUs (Intel Xeon)."]}}